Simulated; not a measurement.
{"formula": "SnO", "space_group": "Pbcm", "property": "orbital make-up of the electronic states", "method": {"name": "r²SCAN+rVV10, with Löwdin's projections of the states", "program": "our DFT code", "known_error": "In our tests on 61 crystals, our DFT code and VASP agreed within 0.05 eV on a centre and 1 point on a share nine times in ten, but another choice of orbitals often changes a share by 10 to 60% of itself, and typically moves a centre by 0.1 eV, or by 0.3 for an early metal's d and 0.7 for a metal's p."}, "notes": ["Our DFT code projects the states on free atoms' orbitals, made orthogonal by Löwdin's method, and our own script averages over energy, so counts and shares are approximate.", "A shell's centre is the mean energy of the middle 80% of its filled states, over all its element's atoms, and its marks are the means around their 10% and 90% points. Its count includes its share of the bonds, so a formally empty shell has one too.", "What a shell has below the lowest energy that is counted, as in the 2s bands of N, O and F, is left out, so its count can be short.", "Energies are from the valence-band top, and states are counted down to −12 eV, or −17 for Sn 5s. A shell may have gaps between its marks, so its centre is a mean and needn't be a level. Weight in a distant band can pull a mark far out, and the centre too.", "The shares of the highest filled and the lowest empty state are means over any states that are degenerate with them. Those within 0.3 eV can differ, since a flatter band nearby can outweigh that state.", "The rest of the states lies in shells that aren't named, such as most elements' outer s, or in no orbital, as between the atoms.", "These states are calculated without spin–orbit coupling, which would split Sn 5p.", "The remaining notes are on the crystal's structure and ground state.", "The gap in r²SCAN+rVV10 is typically 20 to 30% too narrow, by our tests."], "caution": "The crystal's structure or ground state is in some doubt; see the notes after the results.", "values": {"filled_shells": {"Sn 5s": {"electrons_per_atom": 1.5, "centre_eV": -4.59, "lower_mark_eV": -8.0, "upper_mark_eV": -0.5}, "Sn 5p": {"electrons_per_atom": 1.3, "centre_eV": -3.27, "lower_mark_eV": -6.2, "upper_mark_eV": -0.7}, "O 2p": {"electrons_per_atom": 5.0, "centre_eV": -3.94, "lower_mark_eV": -7.2, "upper_mark_eV": -1.4}}, "shares_within_0.3_eV_of_the_valence_band_top_percent": {"Sn 5s": 41, "O 2p": 39, "Sn 5p": 18, "the rest": 2}, "shares_within_0.3_eV_of_the_conduction_band_bottom_percent": {"Sn 5p": 71, "O 2p": 10, "Sn 5s": 3, "the rest": 16}, "shares_of_the_highest_filled_state_percent": {"Sn 5s": 43, "O 2p": 41, "Sn 5p": 14, "the rest": 2}, "shares_of_the_lowest_empty_state_percent": {"Sn 5p": 74, "O 2p": 8, "the rest": 18}}, "structure": {"cell": {"a": 5.86, "b": 5.486, "c": 4.41}, "sites": [["Sn", "4d", 0.2262, 0.0174, 0.25], ["O", "4d", 0.1175, 0.3929, 0.25]], "relaxed_in": "r²SCAN+rVV10", "starting_structure": "a calculated one from the Open Quantum Materials Database"}, "ground_state": {"method": "r²SCAN+rVV10", "program": "our DFT code", "energy_above_hull_meV_per_atom": 90, "magnetic_order": "none"}, "notes_on_the_results": {"notes": ["The remaining notes are on the crystal's structure and ground state.", "Another structure of this formula, a measured one (COD 1100021) in space group P4/nmm, lies 51 meV per atom below the crystal."]}, "run_times": {"this_property": ["Our DFT code, r²SCAN+rVV10 single point with density of states (8 atoms, 150 k-points, 1,300-point k-mesh for the density of states): 16 s on 16 vCPUs (AMD EPYC)."]}}